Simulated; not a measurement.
{"formula": "Zr2ON2", "space_group": "P1", "property": "point defect", "of": {"defect": "C on O's site", "site": ["O", "1a", 0.2908, 0.3005, 0.824]}, "method": {"name": "r²SCAN supercell at one k-point, searched from several starting structures in PBEsol, relaxed in VASP, given its energies by single points in our DFT code, corrected for its size, and set against HSE06's band edges", "program": "VASP 6.6.1 for the supercells' structures, with our DFT code for their energies, our DFT code for the band edges and the permittivity, and pydefect 0.10.1 for the correction", "known_error": "Twenty-four acceptors' levels were 0.26 eV from measured ones on average, and mostly too deep; formation energies were 0.5 eV off for Schottky and Frenkel pairs, nearly all in halides, and a like calculation of neutral oxygen vacancies was 0.8 eV off. All those tests but the oxygen vacancies' had VASP's energies for the supercells, and not our DFT code's. The cells weren't relaxed again in our DFT code, which would usually change the energies only slightly. A capture's relaxation and emission peak are more sensitive to that."}, "notes": ["No charge more positive than +4 was calculated, though it may reach one, so a level may be missing, and the formation energy too high. Only the nearest neighbours are listed, so longer bonds may be left out. HSE06 often makes so wide a gap too narrow, by a few tenths of an eV or, in the widest, by over 2 eV, so levels may lie further from one edge or both than is given, and one just inside the true gap may be missed. The edges' error also passes into the formation energies of charged states, and of those with a shallow or localised carrier.", "The remaining notes are on the crystal's structure and ground state.", "The gap in r²SCAN is typically 20 to 30% too narrow, by our tests."], "caution": "Some of these results are doubtful; see the notes after them.", "values": {"host_band_gap_eV": 2.65, "stable_charges": [4, 3, 2, -2], "further_charges_may_be_stable": true, "transition_levels": [{"charges": "+4/+3", "above_valence_band_eV": 0.99, "below_conduction_band_eV": 1.66}, {"charges": "+3/+2", "above_valence_band_eV": 1.32, "below_conduction_band_eV": 1.33}, {"charges": "+2/-2", "above_valence_band_eV": 1.46, "below_conduction_band_eV": 1.19}], "formation_energy_with_fermi_level_at_valence_band_top_eV": {"+4": null, "+3": -0.6, "+2": null, "+1": 2.34, "0": 4.12, "-1": 5.43, "-2": 6.57}, "formation_energy_with_fermi_level_in_mid_gap_eV": 3.36, "growth_for_these_energies": {"favours_the_defect": "most", "chemical_potentials_from_elements_at_0_K_eV": {"C": 0.0, "O": -4.2}, "in_equilibrium_with": ["elemental C", "solid ZrN from our own calculations"]}, "unpaired_electrons": {"+4": null, "+3": 1, "+2": null, "-2": 0}}, "structure": {"cell": {"a": 8.784, "b": 8.788, "c": 8.79, "alpha": 109.63, "beta": 109.41, "gamma": 109.35}, "sites": [["Zr", "1a", 0, 0, 0], ["Zr", "1a", 0.0012, 0.4944, 0.5106], ["Zr", "1a", 0.0302, 0.2719, 0.8198], ["Zr", "1a", 0.21, 0.2385, 0.5383], ["Zr", "1a", 0.2387, 0.0142, 0.7858], ["Zr", "1a", 0.2442, 0.5279, 0.2992], ["Zr", "1a", 0.2882, 0.8159, 0.0389], ["Zr", "1a", 0.4627, 0.7696, 0.749], ["Zr", "1a", 0.4892, 0.0564, 0.5672], ["Zr", "1a", 0.5119, 0.5708, 0.0764], ["Zr", "1a", 0.529, 0.2729, 0.3287], ["Zr", "1a", 0.7157, 0.7443, 0.5426], ["Zr", "1a", 0.7391, 0.5291, 0.7797], ["Zr", "1a", 0.7413, 0.0186, 0.2923], ["Zr", "1a", 0.7876, 0.3154, 0.0439], ["Zr", "1a", 0.9616, 0.7697, 0.2564], ["O", "1a", 0.0242, 0.7512, 0.0315], ["O", "1a", 0.2342, 0.5567, 0.0456], ["O", "1a", 0.2908, 0.3005, 0.824], ["O", "1a", 0.4725, 0.4809, 0.2714], ["O", "1a", 0.5227, 0.0641, 0.8366], ["O", "1a", 0.7342, 0.2477, 0.2363], ["O", "1a", 0.7813, 0.2852, 0.7797], ["O", "1a", 0.9894, 0.0372, 0.2551], ["N", "1a", 0.0071, 0.2542, 0.0601], ["N", "1a", 0.0186, 0.5684, 0.2999], ["N", "1a", 0.2052, 0.7559, 0.7557], ["N", "1a", 0.2159, 0.9833, 0.5178], ["N", "1a", 0.2618, 0.49, 0.5256], ["N", "1a", 0.2816, 0.0721, 0.0606], ["N", "1a", 0.4769, 0.3012, 0.5524], ["N", "1a", 0.4851, 0.7976, 0.5154], ["N", "1a", 0.5129, 0.0191, 0.324], ["N", "1a", 0.5205, 0.7866, 0.0185], ["N", "1a", 0.7003, 0.5104, 0.012], ["N", "1a", 0.72, 0.7672, 0.8053], ["N", "1a", 0.7611, 0.7989, 0.3323], ["N", "1a", 0.7878, 0.5335, 0.556], ["N", "1a", 0.974, 0.2637, 0.5613], ["N", "1a", 0.9777, 0.9957, 0.742]], "relaxed_in": "r²SCAN", "starting_structure": "a calculated one from the Materials Project"}, "ground_state": {"method": "r²SCAN", "program": "our DFT code", "energy_above_hull_meV_per_atom": 0, "magnetic_order": "none"}, "notes_on_the_results": {"notes": ["Charges from +4 to −2 were calculated, in a supercell of 80 atoms whose images lie 10.1 Å apart. There, at one mean-value k-point, away from Γ, VASP relaxed 24 defect structures with PBEsol, and then, with r²SCAN, the best at each charge that the defect held. A relaxation stops, often at its first step in the second functional, once it is predicted to gain under 4 meV more in the first or 8 meV in the second, and that gain is counted. One that runs out of steps may have up to 50 meV left. The size correction (after Kumagai and Oba) uses a static permittivity of 26 to 30 by axis. Of three sites it is on the one that is lowest at a charge of −2, by 0.00 and 0.02 eV in PBEsol. Its other charges were started only there, and on another site its levels may differ. Of the eight sites that O has, only three were calculated.", "Aligned by the mean electrostatic potential, HSE06's valence-band top lies 0.48 eV below r²SCAN's, and its conduction-band bottom 0.22 eV above r²SCAN's, whose gap is 1.96 eV with the supercell's settings. Unless it is said below, a deep level stays put while those edges move, so its depth changes by that edge's shift.", "The formation energies and levels are from single points in our DFT code with r²SCAN, at the same k-point, on the structures that VASP relaxed: the perfect cell's and the defect's at charges of +4, +3, +2, +1, 0, −1 and −2. The elements' energies are our DFT code's too, as the chemical potentials are. The structures, the spins, the orbitals that decide which states count and the relaxation that follows a capture are VASP's. So are r²SCAN's own gap and band edges above.", "The level (+2/−2) takes more than one electron at once (negative U), and there the charge +1 lies 0.16 eV higher, 0 lies 0.48 eV higher and −1 lies 0.33 eV higher.", "At a charge of −2, it has 4 Zr at 2.14 to 2.17 Å, where O had 4 Zr at 2.18 to 2.29 Å. At a charge of +2, it has 1 N at 1.29 Å and 2 Zr at 2.29 Å, where O had 4 Zr at 2.18 to 2.29 Å (of which 2 Zr are now 3.04 to 3.63 Å away), and lies 1.4 Å off the site. At a charge of +3, with one unpaired electron and 65% of the atoms' spin on one C, one Zr and one N, it has 1 N at 1.24 Å and 2 Zr at 2.32 to 2.39 Å, where O had 4 Zr at 2.18 to 2.29 Å (of which 2 Zr are now 2.97 to 3.53 Å away), and lies 1.3 Å off the site. At a charge of +4, it has 1 N at 1.21 Å and 1 Zr at 2.36 Å, where O had 4 Zr at 2.18 to 2.29 Å (of which 3 Zr are now 2.47 to 3.73 Å away), and lies 1.4 Å off the site, and one N atom has moved 0.8 Å towards the defect's site.", "N₂ and O₂ are taken as no richer than at 1000 K and 1 bar, and all else is at 0 K. With the Fermi level near enough to the valence-band top its energy is below zero, so it would form until it had pushed the Fermi level back.", "Another form of this crystal is 2 meV per atom lower, so this one may be unstable to a distortion that this supercell can't hold.", "With two or more holes, this defect may have a lower structure than the search found, since the atoms around it can then bond or move in more ways than were tried. So the values that this is likeliest to change aren't given, and the others are for the structures that were found."]}, "run_times": {"this_property": ["Our DFT code, r²SCAN single point (40 atoms, 3×3×3 k-mesh): 23 s on 16 vCPUs (Intel Xeon).", "Our DFT code, HSE06 single point with band energies (40 atoms, 3×3×3 k-mesh, bands at 2 k-points): 7.7 min on 32 vCPUs (Intel Xeon).", "Our DFT code, r²SCAN single point with band energies (40 atoms, 48 k-points, bands at 4 k-points): 19 s on 16 vCPUs (Intel Xeon).", "Our DFT code, r²SCAN DFPT Γ-point phonons, permittivity and Born charges with their ground state (40 atoms, 3×3×3 k-mesh, further k-points of its own for the field's response): 8.4 min on 16 vCPUs (Intel Xeon).", "pydefect, finite-size charge corrections, 29 runs: 2 to 3 s each on 4 vCPUs, summing to 67 s.", "Our DFT code, r²SCAN single point, 8 runs (80 atoms, 1 k-point): from 17 s (charged cell) to 2.2 min (spin-polarised, charged cell) on 4 vCPUs (Intel Xeon), summing to 11 min.", "Its runs, timed or not, include those on the perfect crystal, and any on an element, but not those behind its hull of competing phases."]}}